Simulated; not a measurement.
{"formula": "SmMgTl", "space_group": "P-62m", "property": "orbital make-up of the electronic states", "method": {"name": "r²SCAN, with Löwdin's projections of the states", "program": "our DFT code", "known_error": "In our tests on 61 crystals, our DFT code and VASP agreed within 0.05 eV on a centre and 1 point on a share nine times in ten, but another choice of orbitals often changes a share by 10 to 60% of itself, and typically moves a centre by 0.1 eV, or by 0.3 for an early metal's d and 0.7 for a metal's p."}, "notes": ["Our DFT code projects the states on free atoms' orbitals, made orthogonal by Löwdin's method, and our own script averages over energy, so counts and shares are approximate.", "A shell's centre is the mean energy of the middle 80% of its filled states, over all its element's atoms, and its marks are the means around their 10% and 90% points. Its count includes its share of the bonds, so a formally empty shell has one too.", "Energies are from the Fermi level, and states are counted down to −17 eV. A shell may have gaps between its marks, so its centre is a mean and needn't be a level. Weight in a distant band can pull a mark far out, and the centre too.", "Densities of states are of both spins, and are converged to about 5%, except beside narrow peaks and in dips. Those at the Fermi level are averaged over about 0.1 eV, so beside a steep edge they take in its tail.", "The rest of the states lies in shells that aren't named, such as most elements' outer s, or in no orbital, as between the atoms. Most metals' empty p shells aren't projected on, so their neighbours' counts and shares take in part of that weight.", "The d shell of Sm is wide enough to take in part of the neighbours' states, so its weight in the filled states and at the Fermi level can be too high.", "These states are calculated without spin–orbit coupling, which would split Tl 6p.", "The remaining notes are on the crystal's structure and ground state.", "Sm is calculated as trivalent, with its 4f electrons held in the core, so their moment and levels are left out. Its PAW file is pslibrary's, regenerated with an added f projector that was set by agreement with VASP.", "The ground state's values with spin–orbit coupling are our DFT code's without it, plus the changes that VASP finds in r²SCAN, since our DFT code can't add it with our PAW files that hold 4f electrons in the core."], "caution": "The crystal's structure or ground state is in some doubt; see the notes after the results.", "structure": {"cell": {"a": 7.632, "c": 4.693}, "sites": [["Sm", "3f", 0.4273, 0, 0], ["Mg", "3g", 0.7573, 0, 0.5], ["Tl", "1a", 0, 0, 0], ["Tl", "2d", "1/3", "2/3", 0.5]], "relaxed_in": "r²SCAN", "starting_structure": "a measured one from the Crystallography Open Database"}, "values": {"filled_shells": {"Sm 5d": {"electrons_per_atom": 2.2, "centre_eV": -1.89, "lower_mark_eV": -6.1, "upper_mark_eV": -0.6}, "Tl 6s": {"electrons_per_atom": 1.4, "centre_eV": -7.33, "lower_mark_eV": -8.2, "upper_mark_eV": -4.8}, "Tl 6p": {"electrons_per_atom": 3.1, "centre_eV": -1.95, "lower_mark_eV": -3.9, "upper_mark_eV": -0.7}}, "states_at_the_fermi_level_per_eV_per_atom": 0.1, "mean_states_per_eV_per_atom_in_ranges_from_the_fermi_level": {"−1.5 to 0 eV": 0.61, "−0.3 to 0 eV": 0.085, "0 to 0.3 eV": 0.36, "0 to 1.5 eV": 0.69}, "shares_at_the_fermi_level_percent": {"Sm 5d": 68, "Tl 6p": 21, "the rest": 11}, "states_at_the_fermi_level_per_eV_per_atom_of_its_element": {"Sm 5d": 0.21, "Tl 6s": 0.001, "Tl 6p": 0.064}}, "ground_state": {"method": "r²SCAN", "program": "our DFT code", "energy_above_hull_meV_per_atom": 0, "magnetic_order_without_4f_moments": "none"}, "notes_on_the_results": {"notes": ["Within 1.5 eV of the Fermi level the density of states, per eV and atom and averaged over about 0.1 eV, is highest (1.09) at −1.25 eV. It stays above half of that from −1.73 to −0.63 eV, which reaches beyond those 1.5 eV. Within 1.5 eV of the Fermi level it is lowest (0.072) at −0.10 eV.", "The remaining notes are on the crystal's structure and ground state.", "Learned potentials relaxed some other structures of this formula and put them higher, and DFT didn't calculate them, so one may still be lower."]}, "run_times": {"this_property": ["Our DFT code, r²SCAN single point with density of states (9 atoms, 288 k-points, 1,400-point k-mesh for the density of states): 26 s on 16 vCPUs (AMD EPYC)."]}}